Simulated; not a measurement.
{"formula": "FeP2", "space_group": "Pnnm", "property": "effective masses", "method": {"name": "r²SCAN without spin–orbit coupling or phonons, as the bare bands' conductivity masses, averaged over each edge's carriers at 300 K", "program": "The DFT code and BoltzTraP2 26.3.1", "known_error": "We have no test on the edges of a gap that may lie between d levels, whose masses depend strongly on the functional."}, "notes": ["A carrier's mass is the harmonic mean over directions.", "The distance to the next band is the least at one k-point, among the states within 0.1 eV of the edge.", "Coordinates of k are in the reciprocal axes of the conventional cell."], "caution": "Some of these results are doubtful; see the notes after them.", "values": {"electron_mass_mₑ": 1.2, "electron_masses_by_direction_mₑ": {"along a": 0.88, "along c": 1.1, "along b": 2.6}, "electron_density_of_states_mass_mₑ": 2.2, "effective_density_of_conduction_states_at_300_K_per_cm3": 8.1e+19, "conduction_bottom_at": "near k = (0, 0, 0.27)", "distance_to_the_next_conduction_band_eV": 0.3, "hole_mass_mₑ": 2.2, "hole_masses_by_direction_mₑ": {"along b": 1.9, "along a": 2.0, "along c": 2.9}, "hole_density_of_states_mass_mₑ": 6.0, "effective_density_of_valence_states_at_300_K_per_cm3": 3.7e+20, "valence_top_at": "near k = (0, 0.45, 0.22)", "distance_to_the_next_valence_band_eV": 0.0}, "structure": {"cell": {"a": 4.928, "b": 5.633, "c": 2.718}, "sites": [["Fe", "2a", 0, 0, 0], ["P", "4g", 0.1713, 0.3692, 0]], "relaxed_in": "r²SCAN", "starting_structure": "a calculated one from the Materials Project"}, "ground_state": {"method": "r²SCAN", "program": "dft", "energy_above_hull_meV_per_atom": 0, "magnetic_order": "none"}, "notes_on_the_results": {"notes": ["HSE06 puts the valence top at zone-boundary point k = (0, 0.5, 0.5), so the holes' masses may differ from these.", "The gap of these bands, 0.67 eV, is well under HSE06's with spin–orbit coupling, 1.55, but HSE06 can overstate the gaps of such compounds, so either may be the nearer.", "The remaining notes are on the crystal's structure and ground state.", "At its size, the gap in r²SCAN is typically 20 to 40% too narrow, by our tests, and can be under half the real one."]}, "run_times": {"this_property": ["r²SCAN single point with band energies, 6 runs (6 atoms, 320 k-points): from 5 s (bands at 2 k-points) to 13 s (bands at 320 k-points) on 4 vCPUs (Intel Xeon), summing to 60 s.", "BoltzTraP2, band interpolation and Boltzmann transport (6 atoms, 6 bands, 610 irreducible k-points): 12 s on 4 vCPUs (AMD EPYC).", "Together these used 4.8 vCPU-minutes."]}}